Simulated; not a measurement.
{"formula": "Ru4RhGa5", "space_group": "P4/mmm", "property": "orbital make-up of the electronic states", "method": {"name": "r²SCAN, with Löwdin's projections of the states", "program": "our DFT code", "known_error": "In our tests on 61 crystals, our DFT code and VASP agreed within 0.05 eV on a centre and 1 point on a share nine times in ten, but another choice of orbitals often changes a share by 10 to 60% of itself, and typically moves a centre by 0.1 eV, or by 0.3 for an early metal's d and 0.7 for a metal's p."}, "notes": ["Our DFT code projects the states on free atoms' orbitals, made orthogonal by Löwdin's method, and our own script averages over energy, so counts and shares are approximate.", "A shell's centre is the mean energy of the middle 80% of its filled states, over all its element's atoms, and its marks are the means around their 10% and 90% points. Its count includes its share of the bonds, so a formally empty shell has one too.", "Energies are from the Fermi level, and states are counted down to −12 eV, or −17 for Ga 4s and Ga 4p. A shell may have gaps between its marks, so its centre is a mean and needn't be a level. Weight in a distant band can pull a mark far out, and the centre too.", "Densities of states are of both spins, and are converged to about 5%, except beside narrow peaks and in dips. Those at the Fermi level are averaged over about 0.1 eV, so beside a steep edge they take in its tail.", "The rest of the states lies in shells that aren't named, such as most elements' outer s, or in no orbital, as between the atoms. Most metals' empty p shells aren't projected on, so their neighbours' counts and shares take in part of that weight."], "caution": "The crystal's structure or ground state is in some doubt; see the notes after the results.", "values": {"filled_shells": {"Ru 4d": {"electrons_per_atom": 7.5, "centre_eV": -2.08, "lower_mark_eV": -5.1, "upper_mark_eV": -0.4}, "Rh 4d": {"electrons_per_atom": 8.4, "centre_eV": -2.67, "lower_mark_eV": -5.2, "upper_mark_eV": -1.0}, "Ga 4s": {"electrons_per_atom": 0.9, "centre_eV": -7.58, "lower_mark_eV": -9.7, "upper_mark_eV": -4.9}, "Ga 4p": {"electrons_per_atom": 2.0, "centre_eV": -4.09, "lower_mark_eV": -8.1, "upper_mark_eV": -1.2}}, "states_at_the_fermi_level_per_eV_per_atom": 0.7, "mean_states_per_eV_per_atom_in_ranges_from_the_fermi_level": {"−1.5 to 0 eV": 1.07, "−0.3 to 0 eV": 0.84, "0 to 0.3 eV": 0.51, "0 to 1.5 eV": 0.28}, "shares_at_the_fermi_level_percent": {"Ru 4d": 82, "Ga 4p": 8, "Rh 4d": 6, "Ga 4s": 1, "the rest": 3}, "states_at_the_fermi_level_per_eV_per_atom_of_its_element": {"Ru 4d": 1.43, "Rh 4d": 0.4, "Ga 4s": 0.017, "Ga 4p": 0.12}}, "structure": {"cell": {"a": 2.999, "c": 14.985}, "sites": [["Ru", "2g", 0, 0, 0.1997], ["Ru", "2g", 0, 0, 0.4001], ["Rh", "1a", 0, 0, 0], ["Ga", "1d", 0.5, 0.5, 0.5], ["Ga", "2h", 0.5, 0.5, 0.1024], ["Ga", "2h", 0.5, 0.5, 0.3003]], "relaxed_in": "r²SCAN", "starting_structure": "a calculated one from the Alexandria database"}, "ground_state": {"method": "r²SCAN", "program": "our DFT code", "energy_above_hull_meV_per_atom": 8, "magnetic_order": "ferromagnetic", "kind_of_order_is_decided_in_this_method": false}, "notes_on_the_results": {"notes": ["Within 1.5 eV of the Fermi level the density of states, per eV and atom and averaged over about 0.1 eV, is highest (1.22) at −1.20 eV. It stays above half of that from −2.53 to +0.08 eV, which reaches beyond those 1.5 eV. Within 1.5 eV of the Fermi level it is lowest (0.19) at +1.25 eV.", "The remaining notes are on the crystal's structure and ground state.", "The magnetic order is undecided, since the lowest states are too close to rank with confidence. DFT often gives a metal weak moments that the real one lacks, so this one's may not be real."]}, "run_times": {"this_property": ["Our DFT code, r²SCAN single point with density of states (10 atoms, 432 k-points, 2,420-point k-mesh for the density of states, spin-polarised): 48 s on 16 vCPUs (AMD EPYC)."]}}